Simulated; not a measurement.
{"formula": "BeTe", "space_group": "F-43m", "property": "the elastic constants, and the bulk, shear and Young's moduli", "method": {"name": "small strains, starting from the crystal as relaxed in vdW-DF3-opt2", "program": "VASP 6.6.1", "run_in": "vdW-DF3-opt2", "as_run": ["VASP strained the relaxed crystal, in vdW-DF3-opt2."], "in_general": "The cell is strained slightly along each independent direction, its atoms are relaxed, and the elastic constants are read from the stresses, in the ground state's own method and magnetic order. The moduli are Hill's means for a dense polycrystal at 0 K. They say how a perfect crystal gives at first, and nothing of when it yields or breaks. Our DFT code, VASP or ABINIT gives the forces and stresses, and our own scripts fit the constants to them. Outside our DFT code they also relax the atoms, and they correct VASP's stress for its cutoff."}, "notes": ["VASP strained the relaxed crystal, in vdW-DF3-opt2."], "structure": {"cell": {"a": 5.638}, "sites": [["Be", "4a", 0, 0, 0], ["Te", "4c", 0.25, 0.25, 0.25]], "relaxed_in": "vdW-DF3-opt2", "starting_structure": "a calculated one from the Materials Project"}, "values": {"bulk_modulus_in_GPa": 59, "shear_modulus_in_GPa": 41, "Young's_modulus_in_GPa": 99}, "notes_on_the_results": {"notes": ["Elastic constants in GPa (atoms relaxed under strains of about 1%): C₁₁ = 98.1, C₁₂ = 39.1, C₄₄ = 50.3.", "A polycrystal, by Hill's mean: bulk modulus 58.8 GPa, shear modulus 40.6 GPa, Young's modulus 99.0 GPa, Poisson's ratio 0.22."]}, "run_times": {"this_calculation": ["The learned potential PET-OMat, finite-difference Hessian to precondition DFT's relaxation, 2 runs (2 atoms): 9 s each on 4 vCPUs (AMD EPYC).", "VASP, vdW-DF3-opt2 relaxation in a fixed cell for the elastic constants, 2 runs (2 atoms, 432 k-points, 2 steps): 15 to 16 s each on 16 vCPUs (AMD EPYC).", "Together these used 9.5 vCPU-minutes."]}}